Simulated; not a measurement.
{"formula": "Y6PtI10", "space_group": "P-1", "property": "effective masses", "method": {"name": "r²SCAN+rVV10 without spin–orbit coupling or phonons, as the bare bands' conductivity masses, averaged over each edge's carriers at 300 K", "program": "The DFT code and BoltzTraP2 26.3.1", "known_error": "In our tests against HSE06 with spin–orbit coupling, r²SCAN's mean masses were 8% off for the electrons of 12 semiconductors and 13% off for the holes of nine, which were mostly too light."}, "notes": ["A carrier's mass is the harmonic mean over directions.", "The distance to the next band is the least at one k-point, among the states within 0.1 eV of the edge.", "Spin–orbit coupling on its heavy atoms can change the masses markedly.", "Coordinates of k are in the reciprocal axes of the conventional cell."], "caution": "The crystal's structure or ground state is in some doubt; see the notes after the results.", "values": {"electron_mass_mₑ": 0.79, "electron_masses_by_direction_mₑ": {"at 11° from [1−1−1]": 0.6, "at 13° from [01−1]": 0.62, "at 23° from the normal to the bc plane": 2.0}, "electron_density_of_states_mass_mₑ": 1.5, "effective_density_of_conduction_states_at_300_K_per_cm3": 4.5e+19, "conduction_bottom_at": "zone-boundary point k = (0, 0, 0.5)", "distance_to_the_next_conduction_band_eV": 0.11, "hole_mass_mₑ": 1.7, "hole_masses_by_direction_mₑ": {"at 15° from b": 0.83, "at 24° from the normal to the bc plane": 2.0, "at 6° from the normal to the ab plane": 8.8}, "hole_density_of_states_mass_mₑ": 2.5, "effective_density_of_valence_states_at_300_K_per_cm3": 9.9e+19, "valence_top_at": "zone-boundary point k = (0.5, 0, −0.5)", "distance_to_the_next_valence_band_eV": 0.08}, "structure": {"cell": {"a": 7.602, "b": 9.576, "c": 9.594, "alpha": 107.6, "beta": 97.14, "gamma": 105.14}, "sites": [["Y", "2i", 0.0272, 0.7082, 0.9114], ["Y", "2i", 0.1152, 0.039, 0.7539], ["Y", "2i", 0.3566, 0.1293, 0.169], ["Pt", "1a", 0, 0, 0], ["I", "2i", 0.0881, 0.3733, 0.8149], ["I", "2i", 0.2117, 0.732, 0.6416], ["I", "2i", 0.2698, 0.0903, 0.4679], ["I", "2i", 0.3657, 0.4629, 0.2773], ["I", "2i", 0.4512, 0.8119, 0.0941]], "relaxed_in": "r²SCAN+rVV10", "starting_structure": "a calculated one from the Materials Project"}, "ground_state": {"method": "r²SCAN+rVV10", "program": "dft", "energy_above_hull_meV_per_atom": 0, "magnetic_order": "none"}, "notes_on_the_results": {"notes": ["The remaining notes are on the crystal's structure and ground state.", "In our tests on compounds of Rh, Ir, Pd, Pt or Au with oxygen or a halogen, so narrow a gap in r²SCAN+rVV10 was typically 45 to 65% narrower than HSE06's, which may itself be too wide."]}, "run_times": {"this_property": ["r²SCAN+rVV10 single point with band energies, 6 runs (17 atoms, 36 k-points): from 21 s (bands at 50 k-points) to 66 s (bands at 320 k-points) on 16 vCPUs (AMD EPYC), summing to 5.0 min.", "BoltzTraP2, band interpolation and Boltzmann transport (17 atoms, 6 bands, 655 irreducible k-points): 25 s on 4 vCPUs (AMD EPYC).", "Together these used 81 vCPU-minutes."]}}